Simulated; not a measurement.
{"material": "HfS₂ on WSe₂", "family": "stacked monolayers of transition-metal dichalcogenides", "design": {"first": "WSe2", "second": "HfS2"}, "what": "The band offsets of one monolayer on another. The barrier for an electron is the second sheet's conduction edge less the first's, and for a hole the first's valence edge less the second's. Where a sheet's two faces are of different elements, the one named last faces the other sheet. A polar sheet's free structure may be given either way up. No sheet's stability was tested. Structures are Cartesian, in Å.", "method": "Each free sheet is relaxed in r²SCAN+rVV10 within its structure type, after a rough relaxation in PBEsol. Its band edges against the vacuum are HSE06's, with r²SCAN's shift by spin–orbit coupling. A slightly strained common cell, relaxed in r²SCAN+rVV10, adds the dipole that joining makes. It stands for a twisted or incommensurate stack, on which the spacing and binding depend. The sheets' mixing of states and screening of each other are left out, as are excitons, and an alloy is one ordered cell. All is in VASP, without spin polarisation.", "check_against_measurements": {"summary": "Five measured barriers for electrons, all between dichalcogenides of Mo, W or Pt, were missed by 0.07 eV on average, and the difference between two that share a sheet by 0.13 eV, against 0.29 for predicting no change. Three are differences of excitons' energies that neglect their binding, so are probably too small (Baranowski 2017, Catanzaro 2023, Zhao 2024), one is converted from a valence offset (Li 2021, with Goryca 2019's gaps), and the only one from tunnelling spectra was missed by 0.26 eV (Zhang 2025). No polar sheet, no sheet of Zr, Hf or Pd, and no gap or binding energy was checked.", "properties": {"barrier for electrons": {"bar": "missed, with only five measured junctions and four independent changes, where it asks for six of each (their error in a change was 0.13 eV, against 0.29 for predicting none)", "least_change_taken_as_resolved": "0.3 eV"}}, "failed": {"barrier for holes": "an error in a change of 1.12 eV, against a bar of 0.35 and 1.07 for predicting no change, mostly through three doubtful measurements among nine"}}, "first": {"name": "WSe2", "formula": "WSe2", "structure_type": "trigonal prisms, like MoS₂", "edges_against_the_facing_vacuum_eV": {"r2SCAN": {"valence": -5.308, "conduction": -3.622}, "HSE06": {"valence": -5.493, "conduction": -3.472}, "HSE06_with_spin_orbit_shift": {"valence": -5.248, "conduction": -3.527}}, "edges_in_this_cell's_zone": ["K", "K"], "gap_eV": 1.72, "least_direct_gap_eV": 1.72, "vacuum_rise_from_far_to_facing_side_eV": -0.0, "before_relaxing": {"symbols": ["Se", "W", "Se"], "cell": [[3.3667, 0.0, 0.0], [-1.68335, 2.915648, 0.0], [0.0, 0.0, 17.362545]], "positions": [[-0.0, 1.943765, 7.0], [0.0, 0.0, 8.681272], [-0.0, 1.943765, 10.362545]]}, "relaxed": {"symbols": ["Se", "W", "Se"], "cell": [[3.304491, 0.0, 0.0], [-1.652245, 2.861773, 0.0], [0.0, 0.0, 17.333978]], "positions": [[-0.0, 1.907849, 7.0], [-0.0, 0.0, 8.666989], [-0.0, 1.907849, 10.333978]]}}, "second": {"name": "HfS2", "formula": "HfS2", "structure_type": "octahedra, like CdI₂", "edges_against_the_facing_vacuum_eV": {"r2SCAN": {"valence": -6.692, "conduction": -5.065}, "HSE06": {"valence": -6.999, "conduction": -4.911}, "HSE06_with_spin_orbit_shift": {"valence": -6.925, "conduction": -4.918}}, "edges_in_this_cell's_zone": ["Γ", "M"], "gap_eV": 2.007, "least_direct_gap_eV": 2.883, "vacuum_rise_from_far_to_facing_side_eV": 0.0, "before_relaxing": {"symbols": ["S", "Hf", "S"], "cell": [[3.6465, 0.0, 0.0], [-1.82325, 3.157962, 0.0], [0.0, 0.0, 16.877623]], "positions": [[-0.0, 2.105308, 7.0], [0.0, 0.0, 8.438812], [1.82325, 1.052654, 9.877623]]}, "relaxed": {"symbols": ["S", "Hf", "S"], "cell": [[3.628752, 0.0, 0.0], [-1.814376, 3.142591, 0.0], [0.0, 0.0, 16.875097]], "positions": [[-0.0, 2.095061, 7.0], [-0.0, 0.0, 8.437548], [1.814376, 1.04753, 9.875097]]}}, "alignment": "type II, with electrons in HfS₂ and holes in WSe₂, 0.40 eV apart", "barriers_from_first_into_second_eV": {"electron": -1.325, "hole": 1.611}, "stack": {"principal_strains": [[-0.0156, -0.0156], [0.0164, 0.0164]], "spacing_A": 3.473, "rigid_binding_meV_per_A2": 15.64, "rise_of_second_sheet_by_the_dipole_eV": 0.066, "before_relaxing": {"symbols": ["Se", "W", "Se", "Se", "W", "Se", "Se", "W", "Se", "Se", "W", "Se", "Se", "W", "Se", "Se", "W", "Se", "Se", "W", "Se", "Se", "W", "Se", "Se", "W", "Se", "S", "Hf", "S", "S", "Hf", "S", "S", "Hf", "S", "S", "Hf", "S", "S", "Hf", "S", "S", "Hf", "S", "S", "Hf", "S"], "cell": [[9.758376, 0.0, 0.0], [-4.879188, 8.451002, 0.0], [0.0, 0.0, 23.548075]], "positions": [[-0.0, 1.878001, 7.0], [0.0, 0.0, 8.666989], [-0.0, 1.878001, 10.333978], [-1.626396, 4.695001, 7.0], [-1.626396, 2.817001, 8.666989], [-1.626396, 4.695001, 10.333978], [-3.252792, 7.512002, 7.0], [-3.252792, 5.634001, 8.666989], [-3.252792, 7.512002, 10.333978], [3.252792, 1.878001, 7.0], [3.252792, 0.0, 8.666989], [3.252792, 1.878001, 10.333978], [1.626396, 4.695001, 7.0], [1.626396, 2.817001, 8.666989], [1.626396, 4.695001, 10.333978], [0.0, 7.512002, 7.0], [0.0, 5.634001, 8.666989], [0.0, 7.512002, 10.333978], [6.505584, 1.878001, 7.0], [6.505584, 0.0, 8.666989], [6.505584, 1.878001, 10.333978], [4.879188, 4.695001, 7.0], [4.879188, 2.817001, 8.666989], [4.879188, 4.695001, 10.333978], [3.252792, 7.512002, 7.0], [3.252792, 5.634001, 8.666989], [3.252792, 7.512002, 10.333978], [4.492161, 0.974857, 16.548075], [6.583242, 1.377286, 15.110527], [5.189189, 2.987001, 13.672978], [3.795134, 4.596715, 16.548075], [5.886215, 4.999144, 15.110527], [4.492162, 6.608859, 13.672978], [1.007027, 2.182143, 16.548075], [3.098108, 2.584572, 15.110527], [1.704054, 4.194287, 13.672978], [3.098108, 8.218573, 16.548075], [0.31, 0.17, 15.110527], [8.674323, 1.779715, 13.672978], [0.31, 5.804001, 16.548075], [2.401081, 6.20643, 15.110527], [1.007028, 7.816145, 13.672978], [7.280269, 3.389429, 16.548075], [-0.387027, 3.791858, 15.110527], [-1.78108, 5.401573, 13.672978], [-3.175134, 7.011287, 16.548075], [-1.084053, 7.413716, 15.110527], [2.401081, 0.572429, 13.672978]]}, "relaxed": {"symbols": ["Se", "W", "Se", "Se", "W", "Se", "Se", "W", "Se", "Se", "W", "Se", "Se", "W", "Se", "Se", "W", "Se", "Se", "W", "Se", "Se", "W", "Se", "Se", "W", "Se", "S", "Hf", "S", "S", "Hf", "S", "S", "Hf", "S", "S", "Hf", "S", "S", "Hf", "S", "S", "Hf", "S", "S", "Hf", "S"], "cell": [[9.758376, 0.0, 0.0], [-4.879188, 8.451002, 0.0], [0.0, 0.0, 23.67218]], "positions": [[0.000522, 1.877311, 7.001096], [0.000222, -0.000402, 8.689705], [0.003995, 1.878846, 10.374484], [-1.627096, 4.69431, 7.000344], [-1.625956, 2.814805, 8.687464], [-1.625317, 4.69091, 10.370189], [-3.253067, 7.511883, 7.002125], [6.505171, 5.633447, 8.688723], [-3.252852, 7.510312, 10.37918], [3.253495, 1.878031, 7.001597], [3.25162, 0.000627, 8.689022], [3.254009, 1.880282, 10.378089], [1.626976, 4.695377, 7.0], [1.627819, 2.817396, 8.686958], [1.625751, 4.698032, 10.367903], [-0.000604, 7.512789, 7.000836], [-0.001001, 5.634276, 8.685266], [-0.003859, 7.510841, 10.373994], [6.505269, 1.877676, 7.00169], [6.504594, 0.000103, 8.688886], [6.50627, 1.876747, 10.379011], [4.879322, 4.694851, 7.001793], [4.879885, 2.817152, 8.689519], [4.879059, 4.695183, 10.3787], [3.2528, 7.51259, 7.0019], [3.253683, 5.635315, 8.688025], [3.250577, 7.513658, 10.378189], [4.491476, 0.974735, 16.671864], [6.582817, 1.376589, 15.259977], [5.188249, 2.986109, 13.844934], [3.796247, 4.597379, 16.671454], [5.886415, 4.998963, 15.259466], [4.493672, 6.6088, 13.844858], [1.006428, 2.181647, 16.670964], [3.098857, 2.58479, 15.260036], [1.70383, 4.19071, 13.854642], [3.098703, 8.217852, 16.671605], [0.31027, 0.169636, 15.259166], [8.671103, 1.779922, 13.848944], [0.310178, 5.805227, 16.671583], [2.401429, 6.207444, 15.260305], [1.010831, 7.817551, 13.848681], [7.279913, 3.389278, 16.671071], [-0.387017, 3.791239, 15.261243], [-1.780956, 5.405394, 13.852116], [-3.175233, 7.011863, 16.67218], [-1.085216, 7.41436, 15.260482], [2.399675, 0.571216, 13.845388]]}}, "run_times": ["r²SCAN+rVV10 relaxation of a free sheet in VASP, on 10×10 k-points (3 atoms): 314 s on 16 vCPUs (Intel Xeon).", "r²SCAN and HSE06 bands of a free sheet in VASP, on 18×18 k-points, 2 runs (3 atoms): 206 to 209 s each on 16 vCPUs (Intel Xeon).", "r²SCAN bands of a free sheet with spin–orbit coupling in VASP, on 36×36 k-points, 2 runs (3 atoms): 525 to 575 s each on 16 vCPUs (AMD EPYC).", "r²SCAN+rVV10 relaxation of a free sheet in VASP, on 9×9 k-points (3 atoms): 265 s on 16 vCPUs (Intel Xeon).", "r²SCAN+rVV10 search for the stack's spacing in VASP, on 3×3 k-points (48 atoms): 4,238 s on 16 vCPUs (AMD EPYC).", "r²SCAN+rVV10 relaxation of the stack in VASP, on 3×3 k-points (48 atoms): 2,349 s on 16 vCPUs (AMD EPYC).", "r²SCAN+rVV10 energy and dipole of the stack in VASP, on 3×3 k-points (48 atoms): 1,179 s on 16 vCPUs (AMD EPYC).", "r²SCAN+rVV10 energy and dipole of the stack's lower sheet in VASP, on 3×3 k-points (27 atoms): 780 s on 16 vCPUs (Intel Xeon).", "r²SCAN+rVV10 energy and dipole of the stack's upper sheet in VASP, on 3×3 k-points (21 atoms): 417 s on 16 vCPUs (AMD EPYC)."]}